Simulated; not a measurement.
{"material": "ScAs on InGaAs₂(001)", "family": "semiconductors under one contact", "design": {"semiconductor": "InGaAs2", "face": "(001)", "contact": "ScAs"}, "name": "ScAs on InGaAs₂(001)", "semiconductor": "InGaAs2", "semiconductor_face": "(001)", "contact": "ScAs", "contact_structure": "rock salt", "contact_space_group": "Fm-3m", "spin": "none, so any magnetic order is left out", "terminating_element": null, "segregated_element": null, "method": "Periodic cells of alternating semiconductor and contact, each with two interfaces and its own orientation of the contact, which takes the strain. The learned potential PET-MAD chose each cell's endings and arrangement. Our DFT code then relaxed all but the semiconductor's middle in r²SCAN (with that build's own PAW datasets, at 480 eV). That build's own runs of the bulk crystals set its energies and levels against tables of the crystals' lattices, energies of formation and HSE06 band edges. Those tables and the comparison with measurements were made beforehand, with older builds of our DFT code. A barrier joins r²SCAN's Fermi level to the bulk's HSE06 band edges through the electrostatic potential in that middle, with spin–orbit coupling in the valence edge. It and the interface energy are means of the cell's two interfaces. The interface energy is against the bulk semiconductor and the strained contact, whose strain energy is the learned potential's, at the chemical potentials given, which are in the middle of any range that is left free, and against the pure element for any added atoms. That with no reservoir has each cell at the potentials that favour it least, of those that the two crystals allow with the difference between the two mixed elements held as given. A relaxation has settled once its forces are under 0.12 eV/Å and the next step promises under 0.03 eV, or once they are under 0.35 eV/Å and two steps have gained under 0.03 eV.", "check_against_measurements": {"summary": "The calculated electron barriers were compared with 84 published values, for cleanly laid metals and a few silicides on 16 semiconductors, and their difference between two semiconductors under one contact was 0.42 eV off (root mean square), or 0.38 eV without two partly finished cases. Diamond, SiC, GaN and ZnO were then set aside, as their barriers had been 0.6 to 1.2 eV off in separate checks of changing the contact, and on the other eleven it was 0.30 eV off, against 0.58 eV for predicting none, with barriers that were 0.16 eV too low on average, and nearly 0.4 eV on ZnS, ZnTe and CdTe. The difference between two contacts on one III–V crystal was worse than predicting none, and so was that between two nitrides or other such compounds on Si or Ge. On Ge, counting a later comparison, six of the seven contacts that were calculated under 0.35 eV measure 0.49 to 0.60. The ordered alloys, InAs, GaSb, AlSb, AlP, BP, BAs, BeTe, CdSe, the polar faces of CdS, compound contacts on any of these but Si and Ge, hole barriers, interface energies and the effect of changing the face are unchecked.", "properties": {"electron barrier": {"bar": "missed, with an error in a change of 0.42 eV, against a bar of 0.40 and 1.50 for predicting no change, once two partly finished cases are counted", "least_change_taken_as_resolved": "0.45 eV"}}, "failed": {"a barrier's change between two contacts on one III–V crystal": "an error in a change of 0.22 eV, against a bar of 0.40 and 0.17 for predicting no change", "a barrier's change between two nitrides or other such compounds on Si or Ge": "an error in a change of 0.36 eV, against a bar of 0.40 and 0.26 for predicting no change"}}, "notes": ["arsenic's chemical potential is against its layers as r²SCAN relaxed them, which lie much further apart than in grey arsenic", "every interface is clean and at 0 K; the search lets the outer 3 to 4 Å of each crystal mix, which for a reactive metal can take up most or all of the contact, as that may be only 11 Å thick", "the search is short and can miss the lowest arrangement, and the barriers have no image lowering or band bending", "the k-mesh is shifted to leave out the zone's centre, so states at a band's very edge aren't sampled; a negative barrier means that the Fermi level lies in the band, and its size is rough", "VASP supplied the band edges' small steps from the k-mesh to the true extrema, and the spin–orbit shift", "the two mixed elements' chemical potentials differ as the energies of formation of InAs and GaAs do, or as nearly as the contact allows", "InGaAs₂ is an ordered crystal, which stands for the alloy with equal parts"], "caution": "Some of these results are doubtful; see the notes after them.", "electron_barrier_eV": -0.17, "hole_barrier_eV": 0.69, "hse06_band_gap_eV": 0.52, "interface_energy_J_per_m2": 1.13, "interface_energy_with_no_reservoir_J_per_m2": 1.23, "values_are": "means over the cells", "cells_without_a_result": 0, "barrier_standard_error_eV": 0.1, "barrier_standard_error_is": "from the 0.14 eV by which such a contact's cells usually scatter", "chemical_potentials_against_the_elements_eV": {"In": -0.36, "Ga": -0.49, "As": -0.36, "Sc": -2.86}, "cells": [{"contact_face": "(100)", "contact_strains_percent": [-4.0, -4.0], "area_angstrom2": 69.0, "formula": "As57Ga16In20Sc25", "electron_barrier_eV": -0.24, "hole_barrier_eV": 0.76, "interface_energy_J_per_m2": 0.94, "k_mesh": [4, 4, 1], "largest_force_eV_per_angstrom": 0.057, "relaxation_settled": true, "thickest_mixed_layer_angstrom": 0.0, "contact_atoms": 50, "contact_atoms_over_3.6_angstrom_from_the_semiconductors": 33, "structure_from_the_learned_potential": {"lattice_angstrom": [[8.308, -0.0, 0.0], [-0.0, 8.308, 0.0], [-0.852, 1.624, 39.943]], "species": ["As", "As", "As", "As", "As", "Sc", "Sc", "Sc", "Sc", "Sc", "Sc", "Sc", "Sc", "Sc", "Sc", "As", "As", "As", "As", "As", "In", "In", "In", "In", "As", "As", "As", "As", "Ga", "Ga", "Ga", "Ga", "As", "As", "As", "As", "In", "In", "In", "In", "As", "As", "As", "As", "Ga", "Ga", "Ga", "Ga", "As", "As", "As", "As", "In", "In", "In", "In", "As", "As", "As", "As", "Ga", "Ga", "Ga", "Ga", "As", "As", "As", "As", "In", "In", "In", "In", "As", "As", "As", "As", "Ga", "Ga", "Ga", "Ga", "As", "As", "As", "As", "In", "In", "In", "In", "As", "As", "As", "As", "As", "Sc", "Sc", "Sc", "Sc", "Sc", "Sc", "Sc", "Sc", "Sc", "Sc", "As", "As", "As", "As", "As", "Sc", "As", "Sc", "As", "Sc", "As", "Sc", "As", "Sc", "As"], "cartesian_positions_angstrom": [[2.512, 3.332, -15.618], [5.809, 4.996, -15.61], [0.827, 6.682, -15.578], [7.496, 1.647, -15.575], [4.161, 8.318, -15.554], [1.682, 0.856, -15.628], [6.641, 7.473, -15.624], [5.009, 2.498, -15.616], [3.313, 5.83, -15.621], [0.007, 4.165, -15.604], [2.478, 3.378, -12.947], [5.841, 4.945, -12.941], [0.802, 6.67, -12.919], [7.518, 1.657, -12.915], [4.159, 0.007, -12.892], [0.007, 4.162, -12.83], [3.325, 5.862, -12.697], [4.992, 2.462, -12.688], [6.626, 7.467, -12.443], [1.693, 0.859, -12.442], [2.323, 5.324, -10.18], [5.997, 3.005, -10.174], [2.012, 2.421, -10.081], [6.3, 5.907, -10.08], [0.187, 6.224, -8.766], [8.129, 2.098, -8.764], [4.114, 2.064, -8.594], [4.198, 6.252, -8.586], [0.001, 0.008, -7.368], [8.311, 4.16, -7.32], [4.157, 0.008, -7.232], [4.156, 4.156, -7.212], [6.264, 8.292, -5.94], [6.258, 4.155, -5.917], [2.05, 0.018, -5.94], [2.056, 4.154, -5.916], [6.231, 6.231, -4.323], [6.231, 2.077, -4.323], [2.077, 6.231, -4.323], [2.077, 2.077, -4.323], [-0.0, 6.231, -2.726], [8.308, 2.077, -2.726], [4.154, 6.231, -2.726], [4.154, 2.077, -2.726], [0.0, 0.0, -1.363], [8.308, 4.154, -1.363], [4.154, -0.0, -1.363], [4.154, 4.154, -1.363], [6.231, 8.308, 0.0], [6.231, 4.154, 0.0], [2.077, -0.0, 0.0], [2.077, 4.154, 0.0], [6.231, 6.231, 1.597], [6.231, 2.077, 1.597], [2.077, 6.231, 1.597], [2.077, 2.077, 1.597], [-0.0, 6.231, 3.195], [8.308, 2.077, 3.195], [4.154, 6.231, 3.195], [4.154, 2.077, 3.195], [0.0, 0.0, 4.557], [8.308, 4.154, 4.557], [4.154, -0.0, 4.557], [4.154, 4.154, 4.557], [6.236, 8.321, 5.938], [6.235, 4.151, 5.918], [2.073, -0.024, 5.938], [2.074, 4.147, 5.918], [6.208, 6.226, 7.505], [2.094, 2.072, 7.504], [6.252, 2.098, 7.538], [2.051, 6.2, 7.539], [4.145, 6.194, 9.115], [4.16, 2.097, 9.115], [0.041, 2.1, 9.141], [8.262, 6.188, 9.142], [4.154, 8.3, 10.404], [8.306, 8.299, 10.428], [4.15, 4.145, 10.521], [8.304, 4.143, 10.568], [2.061, 0.018, 11.782], [6.247, 8.261, 11.787], [2.083, 4.321, 11.966], [6.214, 3.956, 11.966], [2.395, 2.122, 13.274], [5.9, 6.154, 13.274], [2.999, 6.451, 13.373], [5.296, 1.826, 13.377], [0.837, 2.438, 15.633], [7.444, 5.817, 15.636], [5.841, 0.808, 15.884], [2.44, 7.448, 15.884], [4.141, 4.128, 16.015], [8.295, 8.282, 16.092], [1.634, 4.922, 16.101], [6.648, 3.333, 16.109], [3.357, 1.654, 16.139], [4.923, 6.603, 16.136], [4.141, 4.128, 18.784], [7.447, 5.804, 18.806], [5.805, 0.823, 18.81], [2.473, 7.436, 18.805], [0.832, 2.454, 18.816], [8.292, 8.284, 18.753], [1.622, 4.948, 18.758], [6.659, 3.308, 18.768], [3.308, 1.622, 18.811], [4.97, 6.635, 18.803], [8.293, 8.281, 21.564], [4.144, 4.125, 21.57], [4.969, 6.618, 21.567], [0.819, 2.464, 21.567], [1.649, 4.959, 21.551], [5.803, 0.807, 21.576], [6.634, 3.3, 21.568], [2.473, 7.451, 21.566], [3.312, 1.635, 21.584], [7.464, 5.791, 21.553]]}, "structure_relaxed_in_r2scan": {"lattice_angstrom": [[8.308, 0.0, 0.0], [0.0, 8.308, 0.0], [-0.843, 1.627, 39.906]], "species": ["As", "As", "As", "As", "As", "Sc", "Sc", "Sc", "Sc", "Sc", "Sc", "Sc", "Sc", "Sc", "Sc", "As", "As", "As", "As", "As", "In", "In", "In", "In", "As", "As", "As", "As", "Ga", "Ga", "Ga", "Ga", "As", "As", "As", "As", "In", "In", "In", "In", "As", "As", "As", "As", "Ga", "Ga", "Ga", "Ga", "As", "As", "As", "As", "In", "In", "In", "In", "As", "As", "As", "As", "Ga", "Ga", "Ga", "Ga", "As", "As", "As", "As", "In", "In", "In", "In", "As", "As", "As", "As", "Ga", "Ga", "Ga", "Ga", "As", "As", "As", "As", "In", "In", "In", "In", "As", "As", "As", "As", "As", "Sc", "Sc", "Sc", "Sc", "Sc", "Sc", "Sc", "Sc", "Sc", "Sc", "As", "As", "As", "As", "As", "Sc", "As", "Sc", "As", "Sc", "As", "Sc", "As", "Sc", "As"], "cartesian_positions_angstrom": [[2.507, 3.33, -15.612], [5.812, 4.996, -15.605], [0.83, 6.672, -15.577], [7.489, 1.655, -15.575], [4.159, 8.318, -15.559], [1.674, 0.853, -15.64], [6.645, 7.476, -15.637], [5.001, 2.5, -15.636], [3.319, 5.826, -15.631], [0.005, 4.162, -15.614], [2.481, 3.371, -12.971], [5.838, 4.953, -12.966], [0.803, 6.671, -12.946], [7.514, 1.654, -12.945], [4.16, 0.008, -12.924], [0.005, 4.163, -12.761], [3.323, 5.855, -12.703], [4.995, 2.469, -12.703], [6.626, 7.47, -12.443], [1.693, 0.856, -12.446], [2.299, 5.282, -10.219], [6.013, 3.04, -10.217], [2.02, 2.388, -10.107], [6.288, 5.935, -10.104], [0.187, 6.219, -8.758], [8.124, 2.095, -8.759], [4.144, 2.062, -8.602], [4.165, 6.253, -8.598], [0.001, 0.003, -7.382], [8.31, 4.156, -7.325], [4.155, 0.004, -7.241], [4.155, 4.156, -7.228], [6.262, 8.288, -5.934], [6.253, 4.156, -5.91], [2.047, 0.022, -5.934], [2.057, 4.153, -5.91], [6.231, 6.231, -4.323], [6.231, 2.077, -4.323], [2.077, 6.231, -4.323], [2.077, 2.077, -4.323], [0.0, 6.231, -2.726], [8.308, 2.077, -2.726], [4.154, 6.231, -2.726], [4.154, 2.077, -2.726], [0.0, 0.0, -1.363], [8.308, 4.154, -1.363], [4.154, 0.0, -1.363], [4.154, 4.154, -1.363], [6.231, 8.308, 0.0], [6.231, 4.154, 0.0], [2.077, 0.0, 0.0], [2.077, 4.154, 0.0], [6.231, 6.231, 1.597], [6.231, 2.077, 1.597], [2.077, 6.231, 1.597], [2.077, 2.077, 1.597], [0.0, 6.231, 3.195], [8.308, 2.077, 3.195], [4.154, 6.231, 3.195], [4.154, 2.077, 3.195], [0.0, 0.0, 4.557], [8.308, 4.154, 4.557], [4.154, 0.0, 4.557], [4.154, 4.154, 4.557], [6.235, 8.325, 5.936], [6.234, 4.149, 5.914], [2.073, -0.025, 5.936], [2.074, 4.151, 5.914], [6.212, 6.224, 7.505], [2.096, 2.074, 7.505], [6.264, 2.1, 7.548], [2.044, 6.199, 7.549], [4.146, 6.195, 9.108], [4.161, 2.094, 9.107], [0.053, 2.104, 9.143], [8.254, 6.186, 9.143], [4.157, 8.298, 10.419], [8.311, 8.298, 10.44], [4.156, 4.143, 10.528], [8.308, 4.144, 10.592], [2.064, -0.007, 11.795], [6.25, 8.29, 11.794], [2.094, 4.328, 11.962], [6.215, 3.954, 11.962], [2.376, 2.117, 13.301], [5.934, 6.165, 13.3], [3.039, 6.435, 13.416], [5.27, 1.842, 13.418], [0.841, 2.44, 15.638], [7.455, 5.818, 15.639], [5.84, 0.812, 15.9], [2.454, 7.449, 15.9], [4.15, 4.129, 15.954], [8.301, 8.284, 16.126], [1.639, 4.928, 16.133], [6.658, 3.332, 16.143], [3.358, 1.654, 16.166], [4.938, 6.606, 16.163], [4.148, 4.131, 18.809], [7.459, 5.798, 18.84], [5.812, 0.817, 18.831], [2.484, 7.441, 18.829], [0.835, 2.462, 18.838], [8.302, 8.284, 18.762], [1.639, 4.953, 18.764], [6.656, 3.305, 18.773], [3.314, 1.628, 18.809], [4.981, 6.631, 18.802], [8.3, 8.283, 21.556], [4.15, 4.126, 21.548], [4.977, 6.62, 21.552], [0.826, 2.466, 21.552], [1.655, 4.959, 21.543], [5.81, 0.807, 21.559], [6.642, 3.299, 21.552], [2.481, 7.452, 21.552], [3.318, 1.636, 21.556], [7.471, 5.792, 21.551]]}}, {"contact_face": "(110)", "contact_strains_percent": [1.8, -4.0], "area_angstrom2": 103.5, "formula": "As88Ga24In30Sc33", "electron_barrier_eV": -0.1, "hole_barrier_eV": 0.62, "interface_energy_J_per_m2": 1.32, "k_mesh": [4, 2, 1], "largest_force_eV_per_angstrom": 0.059, "relaxation_settled": true, "thickest_mixed_layer_angstrom": 0.0, "contact_atoms": 68, "contact_atoms_over_3.6_angstrom_from_the_semiconductors": 48, "structure_from_the_learned_potential": {"lattice_angstrom": [[4.154, 8.308, 0.0], [-8.308, 8.308, 0.0], [1.608, 2.203, 40.565]], "species": ["Sc", "As", "Sc", "As", "As", "As", "Sc", "Sc", "As", "Sc", "As", "As", "Sc", "Sc", "Sc", "As", "Sc", "Sc", "As", "As", "As", "As", "In", "As", "As", "As", "In", "In", "In", "In", "In", "In", "As", "As", "As", "As", "As", "As", "Ga", "Ga", "Ga", "Ga", "Ga", "Ga", "As", "As", "As", "As", "As", "As", "In", "In", "In", "In", "In", "In", "As", "As", "As", "As", "As", "As", "Ga", "Ga", "Ga", "Ga", "Ga", "Ga", "As", "As", "As", "As", "As", "As", "In", "In", "In", "In", "In", "In", "As", "As", "As", "As", "As", "As", "Ga", "Ga", "Ga", "Ga", "Ga", "Ga", "As", "As", "As", "As", "As", "As", "In", "In", "In", "In", "In", "In", "As", "As", "As", "As", "As", "As", "Ga", "Ga", "Ga", "Ga", "Ga", "Ga", "As", "As", "As", "As", "As", "As", "In", "In", "In", "In", "As", "Sc", "In", "As", "Sc", "As", "Sc", "As", "As", "As", "As", "As", "Sc", "Sc", "Sc", "As", "As", "Sc", "Sc", "Sc", "Sc", "Sc", "Sc", "Sc", "As", "As", "As", "As", "As", "Sc", "Sc", "Sc", "Sc", "Sc", "As", "As", "As", "As", "As", "Sc", "Sc", "Sc", "Sc", "Sc", "As", "As", "As", "As", "As"], "cartesian_positions_angstrom": [[2.214, 5.376, -15.81], [0.955, 7.839, -15.783], [-0.301, 10.323, -15.768], [0.174, 1.22, -15.766], [-1.578, 12.805, -15.74], [-4.867, 11.158, -15.734], [-6.937, 7.002, -15.76], [-1.121, 3.648, -15.739], [-2.377, 6.154, -15.641], [-3.656, 8.644, -15.641], [-4.506, 14.561, -13.912], [1.304, 11.096, -13.893], [2.698, 8.627, -13.929], [-0.642, 7.08, -13.842], [-6.464, 10.293, -13.822], [-1.98, 9.575, -13.8], [-4.127, 5.205, -13.789], [-3.379, 12.193, -13.769], [-5.253, 7.761, -13.628], [0.632, 4.532, -13.526], [-7.039, 8.352, -12.013], [-5.746, 12.376, -12.003], [-1.543, 4.041, -12.053], [-1.641, 12.668, -11.826], [1.258, 8.184, -11.723], [-1.264, 8.574, -11.656], [-2.237, 6.23, -10.442], [-6.233, 10.319, -10.319], [-2.262, 14.633, -10.304], [2.156, 10.318, -10.205], [1.947, 6.097, -10.242], [-1.856, 10.721, -10.126], [-4.1, 10.408, -8.768], [-4.239, 6.351, -8.748], [-0.168, 6.154, -8.698], [-4.265, 14.544, -8.654], [0.076, 1.994, -8.612], [0.144, 10.433, -8.524], [0.005, 12.559, -7.278], [-4.1, 8.359, -7.324], [-4.182, 12.45, -7.316], [0.022, -0.032, -7.235], [-0.042, 4.118, -7.283], [0.012, 8.261, -7.293], [-2.097, 12.475, -5.948], [-6.178, 8.303, -5.933], [2.057, 4.148, -5.942], [2.082, 8.294, -5.918], [-2.092, 4.168, -5.907], [-2.057, 8.31, -5.931], [-2.077, 10.385, -4.323], [-2.077, 14.54, -4.323], [-6.231, 10.385, -4.323], [2.077, 6.231, -4.323], [2.077, 10.385, -4.323], [-2.077, 6.231, -4.323], [0.0, 10.385, -2.726], [-4.154, 6.231, -2.726], [-4.154, 10.385, -2.726], [-4.154, 14.54, -2.726], [-0.0, 2.077, -2.726], [-0.0, 6.231, -2.726], [0.0, 12.462, -1.363], [-4.154, 8.308, -1.363], [-4.154, 12.462, -1.363], [0.0, 0.0, -1.363], [-0.0, 4.154, -1.363], [-0.0, 8.308, -1.363], [-2.077, 12.462, 0.0], [-6.231, 8.308, 0.0], [2.077, 4.154, 0.0], [2.077, 8.308, 0.0], [-2.077, 4.154, 0.0], [-2.077, 8.308, 0.0], [-2.077, 10.385, 1.597], [-2.077, 14.54, 1.597], [-6.231, 10.385, 1.597], [2.077, 6.231, 1.597], [2.077, 10.385, 1.597], [-2.077, 6.231, 1.597], [0.0, 10.385, 3.195], [-4.154, 6.231, 3.195], [-4.154, 10.385, 3.195], [-4.154, 14.54, 3.195], [-0.0, 2.077, 3.195], [-0.0, 6.231, 3.195], [0.0, 12.462, 4.557], [-4.154, 8.308, 4.557], [-4.154, 12.462, 4.557], [0.0, 0.0, 4.557], [-0.0, 4.154, 4.557], [-0.0, 8.308, 4.557], [-2.088, 12.515, 5.938], [-6.225, 8.275, 5.918], [2.078, 4.155, 5.939], [2.077, 8.299, 5.925], [-2.064, 4.164, 5.942], [-2.083, 8.257, 5.907], [-2.158, 10.374, 7.404], [-6.179, 10.345, 7.482], [-2.056, 2.074, 7.516], [2.019, 6.236, 7.54], [-2.002, 6.222, 7.578], [-2.104, 14.573, 7.612], [-0.096, 10.233, 8.953], [0.077, 2.1, 9.079], [-4.097, 6.208, 9.146], [-4.131, 10.394, 9.12], [-4.256, 14.624, 9.178], [0.038, 6.248, 9.298], [-0.067, 12.285, 10.234], [-4.309, 12.497, 10.464], [-4.005, 8.325, 10.503], [3.989, 8.43, 10.536], [0.158, 4.09, 10.567], [0.041, 8.399, 10.636], [-2.118, 3.378, 11.498], [-2.144, 12.544, 11.645], [-6.224, 8.217, 11.674], [2.019, 9.211, 12.066], [-1.99, 8.107, 12.067], [2.166, 4.398, 12.091], [-6.215, 10.293, 13.124], [-1.991, 10.484, 13.156], [-5.478, 6.246, 13.171], [-3.104, 4.768, 13.453], [-4.017, 9.989, 14.862], [-2.502, 7.532, 14.854], [-0.016, 2.758, 14.938], [-0.191, 11.273, 14.939], [1.217, 9.017, 14.974], [2.375, 6.724, 15.018], [-5.091, 12.596, 15.021], [-1.078, 5.221, 14.997], [-6.291, 6.834, 15.666], [-0.786, 8.356, 16.801], [-3.23, 13.276, 16.852], [-4.104, 6.665, 16.832], [-1.994, 10.824, 16.874], [-2.803, 4.146, 16.886], [0.525, 5.939, 16.939], [-1.499, 1.675, 16.954], [-6.56, 11.722, 17.006], [-4.516, 15.797, 17.099], [-5.339, 9.234, 17.079], [0.858, 9.209, 18.908], [-5.723, 5.852, 18.932], [0.07, 2.582, 18.949], [-2.426, 7.569, 18.906], [-4.93, 12.58, 18.994], [-6.977, 8.373, 18.971], [-1.208, 5.064, 18.877], [-3.649, 10.076, 18.892], [2.121, 6.733, 18.975], [-0.354, 11.682, 18.865], [-2.849, 4.213, 20.876], [-5.302, 9.209, 20.9], [0.454, 5.881, 20.889], [-1.997, 10.867, 20.889], [-4.507, 15.867, 20.916], [-6.57, 11.708, 20.895], [-0.782, 8.374, 20.872], [-3.234, 13.366, 20.883], [-1.622, 1.733, 20.876], [-4.067, 6.71, 20.872], [-2.425, 7.55, 22.873], [-4.893, 12.541, 22.838], [0.868, 9.204, 22.855], [-5.735, 5.868, 22.845], [0.068, 2.574, 22.82], [2.119, 6.72, 22.856], [-0.38, 11.683, 22.872], [-6.98, 8.385, 22.814], [-1.178, 5.058, 22.841], [-3.638, 10.038, 22.861]]}, "structure_relaxed_in_r2scan": {"lattice_angstrom": [[4.154, 8.308, 0.0], [-8.308, 8.308, 0.0], [1.606, 2.219, 40.541]], "species": ["Sc", "As", "Sc", "As", "As", "As", "Sc", "Sc", "As", "Sc", "As", "As", "Sc", "Sc", "Sc", "As", "Sc", "Sc", "As", "As", "As", "As", "In", "As", "As", "As", "In", "In", "In", "In", "In", "In", "As", "As", "As", "As", "As", "As", "Ga", "Ga", "Ga", "Ga", "Ga", "Ga", "As", "As", "As", "As", "As", "As", "In", "In", "In", "In", "In", "In", "As", "As", "As", "As", "As", "As", "Ga", "Ga", "Ga", "Ga", "Ga", "Ga", "As", "As", "As", "As", "As", "As", "In", "In", "In", "In", "In", "In", "As", "As", "As", "As", "As", "As", "Ga", "Ga", "Ga", "Ga", "Ga", "Ga", "As", "As", "As", "As", "As", "As", "In", "In", "In", "In", "In", "In", "As", "As", "As", "As", "As", "As", "Ga", "Ga", "Ga", "Ga", "Ga", "Ga", "As", "As", "As", "As", "As", "As", "In", "In", "In", "In", "As", "Sc", "In", "As", "Sc", "As", "Sc", "As", "As", "As", "As", "As", "Sc", "Sc", "Sc", "As", "As", "Sc", "Sc", "Sc", "Sc", "Sc", "Sc", "Sc", "As", "As", "As", "As", "As", "Sc", "Sc", "Sc", "Sc", "Sc", "As", "As", "As", "As", "As", "Sc", "Sc", "Sc", "Sc", "Sc", "As", "As", "As", "As", "As"], "cartesian_positions_angstrom": [[2.214, 5.383, -15.801], [0.952, 7.841, -15.765], [-0.309, 10.322, -15.778], [0.173, 1.22, -15.763], [-1.569, 12.799, -15.736], [-4.864, 11.148, -15.729], [-6.932, 6.993, -15.752], [-1.142, 3.628, -15.757], [-2.371, 6.15, -15.638], [-3.648, 8.638, -15.664], [-4.493, 14.553, -13.892], [1.304, 11.086, -13.867], [2.694, 8.622, -13.928], [-0.661, 7.084, -13.853], [-6.47, 10.292, -13.849], [-1.99, 9.573, -13.749], [-4.105, 5.179, -13.802], [-3.356, 12.187, -13.797], [-5.261, 7.764, -13.592], [0.665, 4.54, -13.501], [-7.061, 8.342, -12.0], [-5.724, 12.399, -11.978], [-1.519, 4.028, -12.034], [-1.632, 12.67, -11.804], [1.239, 8.2, -11.691], [-1.251, 8.588, -11.63], [-2.244, 6.234, -10.47], [-6.243, 10.321, -10.346], [-2.267, 14.641, -10.297], [2.151, 10.314, -10.198], [1.934, 6.1, -10.236], [-1.856, 10.733, -10.111], [-4.105, 10.399, -8.76], [-4.241, 6.35, -8.737], [-0.178, 6.147, -8.683], [-4.272, 14.549, -8.639], [0.077, 1.994, -8.598], [0.141, 10.434, -8.501], [0.001, 12.564, -7.278], [-4.102, 8.355, -7.323], [-4.187, 12.445, -7.326], [0.026, -0.03, -7.229], [-0.044, 4.112, -7.286], [0.01, 8.256, -7.293], [-2.103, 12.474, -5.943], [-6.177, 8.302, -5.922], [2.056, 4.149, -5.935], [2.082, 8.297, -5.911], [-2.094, 4.167, -5.899], [-2.06, 8.311, -5.923], [-2.077, 10.385, -4.323], [-2.077, 14.54, -4.323], [-6.231, 10.385, -4.323], [2.077, 6.231, -4.323], [2.077, 10.385, -4.323], [-2.077, 6.231, -4.323], [0.0, 10.385, -2.726], [-4.154, 6.231, -2.726], [-4.154, 10.385, -2.726], [-4.154, 14.54, -2.726], [0.0, 2.077, -2.726], [0.0, 6.231, -2.726], [0.0, 12.462, -1.363], [-4.154, 8.308, -1.363], [-4.154, 12.462, -1.363], [0.0, 0.0, -1.363], [0.0, 4.154, -1.363], [0.0, 8.308, -1.363], [-2.077, 12.462, 0.0], [-6.231, 8.308, 0.0], [2.077, 4.154, 0.0], [2.077, 8.308, 0.0], [-2.077, 4.154, 0.0], [-2.077, 8.308, 0.0], [-2.077, 10.385, 1.597], [-2.077, 14.54, 1.597], [-6.231, 10.385, 1.597], [2.077, 6.231, 1.597], [2.077, 10.385, 1.597], [-2.077, 6.231, 1.597], [0.0, 10.385, 3.195], [-4.154, 6.231, 3.195], [-4.154, 10.385, 3.195], [-4.154, 14.54, 3.195], [0.0, 2.077, 3.195], [0.0, 6.231, 3.195], [0.0, 12.462, 4.557], [-4.154, 8.308, 4.557], [-4.154, 12.462, 4.557], [0.0, 0.0, 4.557], [0.0, 4.154, 4.557], [0.0, 8.308, 4.557], [-2.088, 12.518, 5.931], [-6.225, 8.274, 5.908], [2.079, 4.156, 5.928], [2.075, 8.296, 5.916], [-2.067, 4.167, 5.933], [-2.084, 8.257, 5.896], [-2.168, 10.372, 7.402], [-6.179, 10.345, 7.481], [-2.062, 2.072, 7.509], [2.027, 6.232, 7.544], [-2.002, 6.226, 7.577], [-2.099, 14.575, 7.609], [-0.099, 10.231, 8.938], [0.066, 2.101, 9.059], [-4.098, 6.216, 9.138], [-4.135, 10.392, 9.114], [-4.24, 14.631, 9.168], [0.034, 6.247, 9.28], [-0.056, 12.286, 10.229], [-4.316, 12.497, 10.461], [-4.01, 8.331, 10.521], [4.004, 8.445, 10.536], [0.151, 4.083, 10.56], [0.04, 8.406, 10.628], [-2.117, 3.389, 11.506], [-2.144, 12.54, 11.628], [-6.224, 8.244, 11.686], [2.022, 9.218, 12.048], [-1.994, 8.086, 12.043], [2.147, 4.429, 12.054], [-6.214, 10.329, 13.144], [-2.0, 10.468, 13.143], [-5.488, 6.231, 13.178], [-3.119, 4.776, 13.478], [-4.014, 9.988, 14.847], [-2.458, 7.528, 14.906], [-0.006, 2.755, 14.938], [-0.206, 11.27, 14.925], [1.202, 8.991, 15.01], [2.38, 6.708, 14.973], [-5.043, 12.583, 15.094], [-1.036, 5.233, 14.94], [-6.308, 6.865, 15.673], [-0.778, 8.361, 16.823], [-3.212, 13.285, 16.878], [-4.108, 6.662, 16.811], [-1.981, 10.812, 16.904], [-2.781, 4.139, 16.894], [0.525, 5.934, 16.965], [-1.502, 1.675, 16.932], [-6.553, 11.714, 17.011], [-4.531, 15.792, 17.104], [-5.319, 9.236, 17.109], [0.875, 9.208, 18.944], [-5.719, 5.866, 18.94], [0.076, 2.566, 18.958], [-2.427, 7.57, 18.933], [-4.928, 12.586, 19.015], [-6.978, 8.368, 18.964], [-1.202, 5.068, 18.873], [-3.644, 10.078, 18.904], [2.127, 6.729, 18.973], [-0.339, 11.681, 18.858], [-2.851, 4.22, 20.869], [-5.306, 9.221, 20.91], [0.453, 5.889, 20.892], [-1.992, 10.882, 20.886], [-4.508, 15.87, 20.921], [-6.572, 11.714, 20.888], [-0.779, 8.377, 20.868], [-3.23, 13.375, 20.879], [-1.615, 1.734, 20.874], [-4.071, 6.72, 20.866], [-2.432, 7.557, 22.854], [-4.893, 12.544, 22.825], [0.883, 9.197, 22.844], [-5.735, 5.884, 22.833], [0.069, 2.58, 22.809], [2.123, 6.724, 22.855], [-0.376, 11.692, 22.866], [-6.978, 8.392, 22.819], [-1.183, 5.052, 22.828], [-3.642, 10.046, 22.853]]}}], "notes_on_the_results": {"notes": ["at electron barriers under 0.17 eV the Fermi level is inside r²SCAN's own conduction band, whose electrons may hold the barrier up", "the search could add or remove atoms at the chemical potentials given, as if from a reservoir, and the interface energy includes what that gained; had the two crystals been their only source, with pure elements left over or the alloy's proportions shifted, the same cells would give 1.23 J/m², or less if those elements reacted in turn", "along (001) this ordered alloy is a stack of pure planes, and the search tried only three of each face's four endings, so which parent compound's layer meets the contact, and a surplus of up to a plane, may come from that limit or from only a slight preference", "the calculated gap is 0.2 to 0.4 eV narrower than the measured one"]}, "run_times": ["structure search with the learned potential PET-MAD, 3 runs (118 to 175 atoms): 535 to 895 s each on 16 vCPUs (AMD EPYC).", "r²SCAN relaxation of a contact's cell in our DFT code (118 atoms): 237 s on 16 vCPUs (Intel Xeon).", "r²SCAN single point of a contact's cell in our DFT code, 2 runs (118 to 175 atoms): 125 to 154 s each on 32 vCPUs (AMD EPYC, Intel Xeon).", "r²SCAN single point of the bulk semiconductor in our DFT code (4 atoms): 7 s on 16 vCPUs (Intel Xeon).", "r²SCAN single points of the bulk references in our DFT code, 5 runs (1 to 4 atoms): 4 to 9 s each on 8 vCPUs (AMD EPYC, Intel Xeon).", "r²SCAN single points of the bulk references in our DFT code (2 atoms): 3 s on 16 vCPUs (AMD EPYC).", "r²SCAN relaxation of a contact's cell in our DFT code (175 atoms): 179 s on 32 vCPUs (AMD EPYC)."]}